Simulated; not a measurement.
{"formula": "SiAsTe3", "space_group": "R-3", "property": "point defect", "of": {"defect": "Br on Te's site"}, "method": {"name": "DD-RSH-CAM supercell at one k-point, with the atoms held where r²SCAN+rVV10 left them after a search in PBEsol, and corrected for its size", "program": "VASP 6.6.1, with our DFT code for the band gap and the permittivities, and pydefect 0.10.1 for the correction", "known_error": "Seventeen donors' levels were 0.19 eV from measured ones on average, but the six deeper than 0.1 eV were 0.4 off and the worst 1.7."}, "notes": ["Charges from +1 to −3 were calculated, in a supercell of 50 atoms whose images lie 10.7 Å apart. There, at one mean-value k-point, away from Γ, VASP relaxed 20 defect structures with PBEsol, and then, with r²SCAN+rVV10, the best at each charge that the defect held. A relaxation stops, often at its first step in the second functional, once it is predicted to gain under 4 meV more in the first or 8 meV in the second, and that gain is counted. One that runs out of steps may have up to 50 meV left. The size correction (after Kumagai and Oba) uses a static permittivity of 12 to 66 by axis.", "Only the nearest neighbours are listed, so longer bonds may be left out.", "The remaining notes are on the crystal's structure and ground state.", "Without spin–orbit coupling, a narrow gap in r²SCAN+rVV10 of a compound of Sb, Te, Hg or Tl can be too wide as well as too narrow.", "With spin–orbit coupling a gap in r²SCAN+rVV10 is usually too narrow, so it needn't be nearer the real one than the gap without."], "caution": "Some of these results are doubtful; see the notes after them.", "structure": {"cell": {"a": 6.964, "c": 21.235}, "sites": [["Si", "6c", 0, 0, 0.0537], ["As", "6c", 0, 0, 0.3317], ["Te", "18f", 0.0026, 0.3488, 0.9127]], "relaxed_in": "r²SCAN+rVV10", "starting_structure": "a guess, made by putting other elements into another crystal's structure, and relaxing or resizing it with learned potentials"}, "values": {"host_band_gap_eV": 0.95, "stable_charges": null, "transition_levels": [{"charges": "+1/-3", "above_valence_band_eV": null, "below_conduction_band_eV": null}]}, "ground_state": {"method": "r²SCAN+rVV10", "program": "our DFT code", "energy_above_hull_meV_per_atom": 2, "magnetic_order": "none"}, "notes_on_the_results": {"notes": ["VASP then ran DD-RSH-CAM on five of the defect's structures and on the perfect cell, with the atoms held. Those are the states that were stable in r²SCAN or might become so, and the hybrid hasn't tested any other charge. The valence-band top is the perfect cell's highest level, moved by r²SCAN's step from its k-point to the true top, and the gap of 1.0 eV is DD-RSH-CAM's by our DFT code. These values leave out spin–orbit coupling, which narrows the ground state's gap by 0.11 eV. DD-RSH-CAM's share of exact exchange falls from 100% at short range to 6% at long range, which is the inverse of the crystal's electronic permittivity, and is half way between at 0.4 Å.", "As the Fermi level rises through the gap, the defect's charge seems to go from +1 to −3. (+1/−3) isn't settled: at a charge of −2, its hole might trap itself in so polar a crystal, and no distortion that would trap it was calculated. Whatever that state's energy, the charges −1 and −3 cross 0.31 eV above the valence-band top and 0.64 eV below the conduction-band bottom. The charge of +1 may not be stable at all, since the state at a charge of −2 may lie lower.", "Counting from the valence-band top, the study from r²SCAN+rVV10's energies, in HSE06's gap of 1.0 eV, has (+1/−3) unsettled at 0.53 eV.", "At a charge of +1, it has 1 Si at 2.29 Å, where Te had 1 Si at 2.52 Å and 2 As at 2.90 to 2.97 Å (of which 2 As are now 3.36 to 3.43 Å away), and lies 0.4 Å off the site. At a charge of −3, it has 1 As at 2.56 Å, where Te had 1 Si at 2.52 Å and 2 As at 2.90 to 2.97 Å (of which 1 Si is now 3.32 Å away and 1 As is now 3.59 Å away), and lies 1.2 Å off the site, and one As atom has moved 1.8 Å towards the defect's site.", "At a charge of −1 and −3 at least one starting structure didn't settle, or rearranged the whole cell, and is left out.", "These further numbers aren't settled. By DD-RSH-CAM's own states, at +1, 0, −1 and −3, (+1/−3) lies 0.44 eV below the conduction-band bottom."]}, "run_times": {"this_property": ["Our DFT code, r²SCAN DFPT permittivity and Born charges with their ground state (10 atoms, 98 k-points, further k-points of its own for the field's response): 83 s on 16 vCPUs (AMD EPYC).", "Our DFT code, RPA@r²SCAN dielectric matrix at one q-point with its ground state (10 atoms, 4 k-points, 1,240 empty bands, 150 eV screening cutoff): 28 s on 16 vCPUs (AMD EPYC).", "Our DFT code, DD-RSH-CAM single point (10 atoms, 4×4×4 k-mesh): 87 s on 16 vCPUs (AMD EPYC).", "Our DFT code, DD-RSH-CAM's screened stand-in single point with band energies (10 atoms, 4×4×4 k-mesh, bands at 2 k-points): 2.6 min on 16 vCPUs (AMD EPYC).", "Our DFT code, r²SCAN single point, 2 runs (10 atoms): 8 s (50 k-points) and 16 s (162 k-points) on 4 vCPUs (AMD EPYC).", "Our DFT code, r²SCAN single point with band energies, 2 runs (10 atoms, 98 k-points): 9 s (bands at 89 k-points) and 10 s (bands at 67 k-points) on 16 vCPUs (AMD EPYC).", "Our DFT code, r²SCAN single point with band energies, 3 runs (10 atoms): from 6 s (81 k-points, bands at 4 k-points) to 18 s (98 k-points, bands at 45 k-points) on 4 vCPUs (AMD EPYC), summing to 37 s.", "Our DFT code, HSE06 single point with band energies (10 atoms, 4×4×4 k-mesh, bands at 2 k-points): 3.4 min on 16 vCPUs (Intel Xeon).", "Our DFT code, r²SCAN DFPT Γ-point phonons, permittivity and Born charges with their ground state (10 atoms, 98 k-points, further k-points of its own for the field's response): 1.9 min on 16 vCPUs (AMD EPYC).", "pydefect, finite-size charge corrections, 30 runs: 2 to 5 s each on 4 vCPUs (AMD EPYC), summing to 97 s.", "Its runs, timed or not, include those on the perfect crystal, and the semilocal search for the defect's structures."]}}